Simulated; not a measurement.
{"formula": "Ba4In6O13", "space_group": "Iba2", "property": "surface energy and band edges", "of": {"face": "(1 0 0)", "termination": "half a plane of O, with O at 0.89 Å beneath it as cut"}, "method": {"name": "r²SCAN on a slab, with HSE06 for the band edges that are marked so", "program": "dft", "known_error": "In our tests on ten faces, ionisation energies were on average 0.4 eV off in HSE06 and 0.8 in r²SCAN, and up to 1.1 and 1.7 too low (MgO), and seven faces' affinities 0.3 and 0.4 eV off on average, and up to 0.9 and 1.2; the surface energy is untested."}, "notes": ["Those differ slightly, which adds to the error of any difference between the runs, and can by itself fail a check.", "The cut leaves half of one plane on each side, and a face that ends in a whole plane can have very different values.", "The cut breaks 13.1 Ba–O (2.80 to 3.17 Å) and 9.8 In–O (2.08 to 2.34 Å) bonds per nm², for the two new faces together.", "The slab is bare and stoichiometric. A learned potential (PET-OMat) chose its cut and starting positions, from which r²SCAN relaxed it, with its middle held. A reconstruction may have been missed.", "The remaining notes are on the crystal's structure and ground state.", "The gap of an oxide of Zn, Cd, In or tetravalent Sn in r²SCAN is often half the real one."], "caution": "Some of these results are doubtful; see the notes after them.", "values": {"surface_energy_J_per_m2": 0.94, "ionisation_energy_eV": 5.41, "electron_affinity_eV": 4.53, "ionisation_energy_hse06_eV": 5.95, "electron_affinity_hse06_eV": 4.3, "gap_at_face_eV": 0.88, "tensile_surface_stress_averaged_over_directions_N_per_m": 0.5, "outer_atoms_move_out_from_slab_middle_A": {"O": {"least": -0.66, "greatest": -0.24}}}, "structure": {"cell": {"a": 11.88, "b": 21.009, "c": 5.822}, "sites": [["Ba", "8c", 0.1234, 0.3362, 0], ["Ba", "8c", 0.1313, 0.1559, 0.007], ["In", "8c", 0.1061, 0.4523, 0.5023], ["In", "8c", 0.124, 0.2471, 0.5014], ["In", "8c", 0.1284, 0.0368, 0.5635], ["O", "4a", 0, 0, 0.2895], ["O", "8c", 0.0035, 0.2404, 0.7581], ["O", "8c", 0.0774, 0.4545, 0.8696], ["O", "8c", 0.117, 0.3547, 0.4813], ["O", "8c", 0.1322, 0.1319, 0.4981], ["O", "8c", 0.2195, 0.0351, 0.8968], ["O", "8c", 0.2492, 0.2472, 0.2497]], "relaxed_in": "r²SCAN", "starting_structure": "a calculated one from the Materials Project", "slab": {"atoms": 138, "thickness_A": 17.8, "surface_cell": {"a": 5.82, "b": 21.01, "gamma": 90.0}}}, "ground_state": {"method": "r²SCAN", "program": "dft", "energy_above_hull_meV_per_atom": 32, "magnetic_order": "none"}, "notes_on_the_results": {"notes": ["Relaxing moves O atoms by up to 1.1 Å, so the values are of a face that has rearranged, and may no longer end as it was cut.", "The surface stress isn't converged with thickness: a thinner slab gives 0.2 N/m.", "Another cut of this face gives 0.96 J/m²."]}, "run_times": {"this_property": ["The learned potential PET-OMat, first guess at the structure, which DFT may not use (46 atoms): 11 s on 4 vCPUs (AMD EPYC).", "The learned potential PET-OMat, screening and relaxations of candidate slabs, 4 runs: from 3.3 min (at most 128 atoms, 1 face) to 12 min (at most 200 atoms, 8 faces) on 16 vCPUs (AMD EPYC), summing to 27 min.", "r²SCAN relaxation in a fixed cell, 8 runs (8 k-points, cell with vacuum): from 38 s (46 atoms, 5 steps) to 6.5 min (138 atoms, 9 steps) on 16 vCPUs (AMD EPYC), summing to 26 min.", "r²SCAN single point, 14 runs: from 28 s (46 atoms, 15 k-points, cell with vacuum) to 3.0 min (138 atoms, 10 k-points, cell with vacuum) on 16 vCPUs (AMD EPYC), summing to 20 min.", "r²SCAN single point (46 atoms, 6 k-points, cell with vacuum): 40 s on 4 vCPUs (AMD EPYC).", "r²SCAN single point with band energies, 6 runs: from 23 s (46 atoms, 45 k-points, bands at 1 k-point) to 6.5 min (138 atoms, 10 k-points, bands at 14 k-points, cell with vacuum) on 16 vCPUs (AMD EPYC), summing to 22 min.", "HSE06 single point (46 atoms, 16 k-points): 49 s on 32 vCPUs (AMD EPYC).", "HSE06 single point, 2 runs (92 atoms, 3 k-points, cell with vacuum): 29 to 32 min each on 32 vCPUs (AMD EPYC).", "HSE06 single point, 2 runs (cell with vacuum): 16 min (46 atoms, 6 k-points) and 88 min (92 atoms, 3 k-points) on 16 vCPUs (AMD EPYC).", "Together these used 86 vCPU-hours.", "These runs were for 4 cuts of its faces together."]}}